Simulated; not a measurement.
{"property": "capture of carriers at a defect's level", "host": "bixbyite In₂O₃", "formula": "In2O3", "space_group": "Ia-3", "defect": "a vacancy of In", "symbol": "v_In", "level": "(-2/-3)", "lies_on": "site 1 of In's 2 kinds (6 O at a mean 2.18 Å in the crystal)", "series": ["Capture at the levels of v_In in bixbyite In₂O₃", "Capture at the (-2/-3) level of v_In in bixbyite In₂O₃, alone and with a neighbouring defect", "Capture at the (-2/-3) level of defects on a site of In in bixbyite In₂O₃", "Capture at the (-2/-3) level of a vacancy on a cation's site, in several hosts"], "method": "Every value is calculated by DFT, and not measured, in our plane-wave PAW DFT code. Each is under its method's name: the screened hybrid HSE06; DD-r²SCAN, which is r²SCAN with a share of 1/ε∞ = 0.232 of unscreened exact exchange; the middle-range hybrid HISS; or plain r²SCAN, whose gap is too narrow. The cell has 160 sites, on r²SCAN's lattice, with one mean-value k-point and smooth cutoffs centred on 510 eV (HSE06 and HISS) and 540 eV (DD-r²SCAN and r²SCAN). Each charge's start came from a search of many sites, shapes and spins in r²SCAN and HSE06, on an earlier build. HSE06 relaxed those starts. To find two states that a downhill path joins, one charge's structure is then given the other charge and relaxed. Each method relaxed both states at those spins, and followed each along the line through the minima, with closed shells kept unpolarised. Lower electronic states were searched for at both minima's structures, and not at the other points. The points take a looser SCF tolerance than the default, which moved a test's energy by under 0.2 meV. Where the carrier leaves its orbital on the defect, the difference of the two curves is extended as a straight line. Levels have Kumagai and Oba's correction (Phys. Rev. B 89, 195205), and count from that method's own band edges. The ions beyond the cell are added, as a second vibration that a point charge displaces, to the relaxation energies, Huang–Rhys factors, light, barriers and cross-sections. Cross-sections follow Alkauskas, Yan and Van de Walle (Phys. Rev. B 90, 075202), on each method's anharmonic curves. All take HSE06's electron–phonon coupling with the bands within 26 meV of the edge, uncorrected for the cell's charge, and a point charge's Sommerfeld factor at HSE06's harmonic mean mass. That analysis is by our own code. There is no spin–orbit coupling, dispersion term, vibrational entropy or narrowing of the gap by vibrations.", "lab_check": {"result": "This kind missed most of the marks that were set before it was compared with measurements. Only its levels passed. The figures are HSE06's, mostly for Si, Ge and GaN, and no gate oxide or silicon nitride was checked.", "levels": "Passed in HSE06 and DD-r²SCAN, and missed in the other two. 55 of 57 were found, and missed by 0.13 eV on average (10% of the gap), and by up to 0.67. DD-r²SCAN's missed by 0.13, HISS's by 0.18 and r²SCAN's by 0.28. Differences within a host missed by 0.14 eV, which is 90% of their mean size, though those over 0.2 eV had the right sign in 93% of pairs. The only three in oxides (Ga₂O₃ and ZnO) were all about 0.4 eV too shallow (34 to 71% of their depth). HSE06's gaps of GaN and AlN are 8% too narrow, and the other hybrids' 5 to 16% too wide. Oxides' gaps may be further off.", "relaxation_energies": "Missed. 20 were too large by 0.17 eV on average (53% of the measured mean), as an offset and not a factor, and the other hybrids' were larger still. In GaN about 0.07 eV of that comes from how the measured ones are defined. Changes within a host were good to 28%, and those over 0.1 eV had the right sign in 96% of pairs. Ten phonon energies were 37% too low, largely as they leave out the ions beyond the cell.", "light": "Missed. All 16 energies were too low, by 0.45 eV on average (17%; DD-r²SCAN's missed by 12% and HISS's by 11%) and by up to 1.3 in ZnO, though changes over 0.2 eV within a host all had the right sign. Ten widths in GaN were within 11% on average, but their order was unreliable.", "cross_sections": "Missed badly. 30 of 44 got a value. The 16 that release under three times their relaxation energy were off by a median factor of 10, and by up to 10⁵. The other 14 were off by a median factor of about 6,000, and by up to 10¹⁰ or more, nearly all too low, as were all 7 at attractive centres.", "barriers": "Missed. The cross-sections' own had a value for only 11, which missed by 0.02 eV on average, or as much as their size. Of the 16 classical barriers on the curves, 8 were under 0.1 eV, and the rest were 0.12 to 2.3 eV. So a high barrier or a small cross-section here doesn't show that the real capture is slow."}, "known_error": "A random sample, of 69 levels of 25 defects, was repeated in HSE06 in a cell about twice as large, at one k-point. In gaps over 2 eV the levels moved by 0.3% of the gap on average, the relaxation energies by 1.5% of their mean and the barriers by 5% of theirs. In narrower gaps those were 1.3%, 7% and 27%, the last mostly in a few cases. Cross-sections typically moved under twofold, but at worst by over 10⁵ (in Ge). By the later, fuller set of those repeats, about one in nine distances between the minima, and one in seven Huang–Rhys factors, moved by 10% or more. Searching 26 crossings in all coordinates changed their barriers by about 20% of their mean, and lowered 5 by over 0.1 eV. In a small cell, VASP's HSE06 repeated 172 sums of the two relaxation energies to 0.3% of their mean in the wider gaps, and to 0.5% in the narrower. In one more it ended in another electronic state, and was 55% higher. A barrier that rests on an extended curve is rough. Searching 61 defects again, with three times the random moves, found a lower state at 7 of their 183 stable charges (4%).", "definitions": "Q is the mass-weighted distance along the straight line from the higher charge's minimum (x = 0) to the lower's (x = 1). A charge's relaxation energy is its energy at the other's structure above its own minimum. Its phonon energy is from the cell's curvature along Q about that minimum, and its Huang–Rhys factor counts the phonons in its relaxation. A barrier on the curves is the least classical energy at which the two states meet, with the carrier at its band's edge. Tunnelling or a crossing off the line can make a real activation energy far lower, and a repulsive centre's field adds to it. Marcus's is (released − λ)²/4λ, for the mean relaxation energy λ, where the two are within twofold. A capture is inverted if it releases more than the final charge's relaxation energy. Light's energies are vertical ones, between the level and that band's edge. They're given where they lie in the gap and both charges keep the carrier on the defect, and don't show that it glows. A width is at half height, for a Gaussian. It takes one vibration along the line for all those in the cell, and so is narrower than they would give wherever soft and stiff ones both take part. A cross-section is for direct capture by many phonons alone, into one final structure, and is the coefficient over √(3kT/m), with the density-of-states mass. It leaves out capture through excited or hydrogen-like states, other vibrations, Auger capture and light, so a real one can be far larger. The carrier is taken to be in its band, though many oxides trap holes by themselves. A host's atom between the sites, with an empty site beside it, has sometimes just swung aside by about 1 Å, with its bonds whole. A small v is a vacancy.", "notes_with_values_in_HSE06_unless_they_name_another_method": ["In this host HSE06 traps a hole with no defect, about 0.12 eV from its band's edge. So a defect binds one only by as much as its level is deeper than that.", "Some of these results are doubtful; see the notes after them."], "band_gap_eV": {"HSE06": 2.6, "DD-r²SCAN": 3.52, "HISS": 3.55, "r²SCAN": 1.67}, "level_above_valence_band_eV": {"HSE06": 1.74, "DD-r²SCAN": 2.32, "HISS": 2.27, "r²SCAN": 1.12}, "distance_between_the_minima_u½Å": {"HSE06": 2.93, "DD-r²SCAN": 3.0, "HISS": 3.1, "r²SCAN": 1.17}, "longest_move_of_an_atom_Å": {"HSE06": 0.17, "DD-r²SCAN": 0.17, "HISS": 0.18, "r²SCAN": 0.06}, "part_of_each_relaxation_energy_from_ions_beyond_the_cell_eV": 0.22, "states": [{"charge": -2, "net_spin_μB": 1, "structure_in_HSE06": "A 6-fold site of In is empty.", "relaxation_energy_eV": {"HSE06": 0.87, "DD-r²SCAN": 1.11, "HISS": 1.25, "r²SCAN": 0.35}, "phonon_energy_meV": {"HSE06": 28, "DD-r²SCAN": 28, "HISS": 29, "r²SCAN": 30}, "Huang_Rhys_factor": {"HSE06": 27.0, "DD-r²SCAN": 34.0, "HISS": 38.0, "r²SCAN": 7.5}}, {"charge": -3, "net_spin_μB": 0, "structure_in_HSE06": "A 6-fold site of In is empty.", "relaxation_energy_eV": {"HSE06": 1.16, "DD-r²SCAN": 1.24, "HISS": 1.34, "r²SCAN": 0.41}, "phonon_energy_meV": {"HSE06": 32, "DD-r²SCAN": 33, "HISS": 33, "r²SCAN": 34}, "Huang_Rhys_factor": {"HSE06": 32.0, "DD-r²SCAN": 34.0, "HISS": 37.0, "r²SCAN": 8.6}}], "electron_capture": {"reaction": "v_In(-2) + e⁻ → v_In(-3)", "centre": "repulsive", "energy_released_eV": {"HSE06": 0.86, "DD-r²SCAN": 1.2, "HISS": 1.28, "r²SCAN": 0.55}, "barrier_on_the_curves_eV": {"HSE06": 0.02, "DD-r²SCAN": 0.0, "HISS": 0.0, "r²SCAN": 0.01}, "Marcus's_barrier_eV": {"HSE06": 0.01, "DD-r²SCAN": 0.0, "HISS": 0.0, "r²SCAN": 0.02}, "emitted_light_eV": {"r²SCAN": 0.14}, "absorbed_light_that_frees_the_carrier_eV": {"HSE06": 1.73, "DD-r²SCAN": 2.31, "HISS": 2.52, "r²SCAN": 0.9}, "doubts_on_the_cross_section": "In HSE06 the curves cross close to the minimum at which the coupling was taken, where a coupling that is linear in the move vanishes, so the cross-section may be off tenfold or more, mostly by being too small. With the coupling at v_In(-3) instead, HSE06 gives 9.3e-20 cm², though that coupling may be another orbital's.", "direct_multiphonon_cross_section_at_300_K_cm²": {"HSE06": 1.7e-18}, "in_HSE06": {"coupling_eV_per_u½Å": 0.09, "coupling_taken_at": "v_In(-2)", "Sommerfeld_factor_at_300_K": 0.0019, "coefficient_at_300_K_cm³_per_s": 4.2e-11, "cross_section_cm²": {"150 K": 2e-19, "450 K": 4.4e-18}, "its_activation_energy_near_300_K_eV": 0.07}}, "hole_capture": {"reaction": "v_In(-3) + h⁺ → v_In(-2)", "centre": "attractive", "energy_released_eV": {"HSE06": 1.74, "DD-r²SCAN": 2.32, "HISS": 2.27, "r²SCAN": 1.12}, "barrier_rests_on_an_extended_curve_in": "HSE06, DD-r²SCAN, HISS and r²SCAN", "Marcus's_barrier_eV": {"HSE06": 0.13, "DD-r²SCAN": 0.28, "HISS": 0.19, "r²SCAN": 0.36}, "emitted_light_eV": {"HSE06": 0.87, "DD-r²SCAN": 1.21, "HISS": 1.02, "r²SCAN": 0.77}, "its_width_at_0_K_eV": {"DD-r²SCAN": 0.44, "HISS": 0.49, "r²SCAN": 0.32}, "absorbed_light_that_frees_the_carrier_eV": {"r²SCAN": 1.53}, "doubts_on_the_cross_section": "An attractive centre often captures much faster through its hydrogen-like states.", "direct_multiphonon_cross_section_at_300_K_cm²": {"HSE06": 6.1e-15, "DD-r²SCAN": 1.4e-17, "HISS": 1e-15, "r²SCAN": 4.6e-17}, "its_range_among_the_hybrids_in_decades": 2.6, "in_HSE06": {"coupling_eV_per_u½Å": 0.011, "coupling_taken_at": "v_In(-2)", "Sommerfeld_factor_at_300_K": 98.0, "coefficient_at_300_K_cm³_per_s": 3.2e-08, "cross_section_cm²": {"150 K": 3.7e-15, "450 K": 1.1e-14}, "its_activation_energy_near_300_K_eV": 0.03}}, "agreement_between_methods": {"the_level_lies": {"in the gap's upper half": "HSE06, DD-r²SCAN, HISS and r²SCAN"}, "the_lower_barrier_on_the_curves_is": {"the electron's": "HSE06, DD-r²SCAN, HISS and r²SCAN"}, "the_electron's_capture_is": {"not inverted": "HSE06, DD-r²SCAN and HISS", "inverted": "r²SCAN"}, "the_hole's_capture_is": {"inverted": "HSE06, DD-r²SCAN, HISS and r²SCAN"}, "range_of_λ_among_the_hybrids_as_percent_of_its_mean": 24}, "atoms_in_HSE06": {"orbital_that_takes_the_carrier": "By Löwdin's projections at x = 0.5 and one k-point, which can make like atoms differ, it has 74% on O1 (mostly p), 7% on O8 (mostly p) and 5% on O7 (mostly p), and 2% on the half of the atoms that is furthest from the defect.", "bonds_and_near_distances_that_change_most_Å_from_-2_to_-3": ["In1–O1 2.301 → 2.119", "O1–O2 3.710 → 3.854", "O1–In2 2.222 → 2.080", "O1–In3 2.165 → 2.037", "O1–O5 3.027 → 3.138", "O1–O4 4.866 → 4.970", "In2–O9 2.189 → 2.282", "O8–In4 2.230 → 2.141", "In5–O7 2.203 → 2.132"], "shortest_distances_between_a_vacancy's_neighbours_Å": ["O–O 3.03 → 3.14 (2.83 in the perfect crystal)", "O–O 3.11 → 3.14 (2.83 in the perfect crystal)", "O–O 3.11 → 3.14 (2.83 in the perfect crystal)", "O–O 3.12 → 3.14 (2.83 in the perfect crystal)", "O–O 3.12 → 3.14 (2.83 in the perfect crystal)", "O–O 3.13 → 3.14 (2.83 in the perfect crystal)"], "columns": "atom | place at x = 0, in Å from the defect's middle | move to x = 1, in Å | moments at x = 0 and 1, in μB | Bader charges likewise", "nearest_atoms": ["O1 | 1.12 -1.60 -1.40 | 0.06 -0.01 -0.08 | 0.84 0.00 | -0.76 -1.29", "O2 | -1.57 -1.48 1.15 | -0.03 -0.01 0.03 | 0.00 0.00 | -1.29 -1.29", "O3 | 1.58 1.47 -1.15 | 0.03 0.01 -0.03 | 0.00 0.00 | -1.28 -1.29", "O4 | -1.16 1.60 1.47 | -0.01 0.01 0.01 | 0.00 0.00 | -1.29 -1.29", "O5 | 1.50 -1.18 1.57 | -0.01 0.00 0.04 | 0.02 0.00 | -1.28 -1.29", "O6 | -1.47 1.16 -1.62 | -0.01 0.02 0.01 | 0.00 0.00 | -1.29 -1.29", "In1 | 2.23 0.09 -2.52 | -0.06 -0.12 0.02 | 0.01 0.00 | 1.97 1.97", "In2 | 2.60 -2.22 0.13 | -0.11 0.06 -0.10 | 0.01 0.00 | 1.97 1.97", "In3 | -0.05 -2.59 -2.93 | 0.07 0.04 0.06 | 0.01 0.00 | 1.97 1.96", "O7 | 3.72 -0.99 -1.41 | 0.09 0.04 0.00 | 0.04 0.00 | -1.30 -1.32", "O8 | 1.44 -1.35 -4.02 | -0.03 0.00 -0.17 | 0.05 0.00 | -1.30 -1.32", "O9 | 4.22 -1.41 1.35 | -0.03 -0.01 -0.01 | 0.00 0.00 | -1.32 -1.32", "In4 | 0.01 0.00 -5.06 | -0.01 -0.01 -0.03 | 0.00 0.00 | 1.97 1.97", "In5 | 5.08 0.01 0.00 | 0.01 -0.01 0.01 | 0.00 0.00 | 1.97 1.97"]}, "curves_in_HSE06": {"columns": "x | Q in u½Å | the cell's energy in eV above its own minimum, of v_In(-2) | of v_In(-3). Brackets mark a point that the curve leaves out, as one charge's electrons are changing their state there or before it, and a dash one that wasn't obtained.", "points": ["-1.90 | -5.57 | 2.586 | (5.832)", "-1.37 | -4.02 | 1.388 | 4.316", "-0.89 | -2.59 | 0.591 | 2.969", "-0.42 | -1.23 | 0.138 | 1.805", "0.00 | 0.00 | 0.000 | 0.940", "0.25 | 0.73 | 0.049 | 0.544", "0.50 | 1.46 | 0.194 | 0.249", "0.75 | 2.19 | 0.425 | 0.064", "1.00 | 2.93 | (0.651) | 0.000", "1.37 | 4.01 | (0.847) | 0.152", "1.73 | 5.07 | – | 0.616", "2.09 | 6.11 | – | 1.418", "2.45 | 7.15 | – | 2.621"]}, "host_crystal": {"primitive_cell_Å": ["5.0785 5.0785 5.0785", "5.0785 -5.0785 -5.0785", "-5.0785 5.0785 -5.0785"], "supercell_matrix": [[-1, 1, 0], [-1, -1, -2], [-1, -2, -1]], "nearest_image_Å": 14.4, "means_over_directions_in_r²SCAN": {"optical_permittivity": 4.31, "static_permittivity": 10.5, "mean_longitudinal_optical_phonon_meV": 70}, "masses_of_one_band_and_valley_in_HSE06": {"electron": {"density_of_states": 0.22, "harmonic_mean": 0.22}, "hole": {"density_of_states": 5.0, "harmonic_mean": 4.4}}}, "notes_on_the_results": {"notes_with_values_in_HSE06_unless_they_name_another_method": ["This v_In(-2) lies 0.03 eV above the lowest that was found at that charge, which lies on site 2 of In's 2 kinds (6 O at a mean 2.19 Å in the crystal). The level between the two charges' lowest states, which needs a change of site, is at 1.77 eV from the valence band's edge.", "v_In(-2) is never the lowest charge (a negative U), by at least 0.31 eV: 0 and -3 are equal at 2.08 eV from the valence band's edge, though their lowest states and its own aren't all on one kind of site.", "In HSE06 the carrier changes its orbital on the defect between the minima. The curves keep to one orbital, so barriers beyond that change are less sure."]}, "run_times": ["HSE06 relaxation and search for lower electronic states in our DFT code (159 atoms): 33 s on one H100.", "HSE06 relaxation and search for lower electronic states in our DFT code, 2 runs (159 atoms): 24 to 42 s each on one H200.", "HSE06 in our DFT code: both charges' relaxations, the points of both curves, and the searches for lower electronic states (159 atoms): 260 s on one H200.", "HSE06 relaxation of the perfect supercell, and band edges in the primitive cell, in our DFT code (160 atoms): 18 s on one H200.", "HSE06 electron–phonon couplings with the band edges in our DFT code (159 atoms): 252 s on one H200.", "DD-r²SCAN in our DFT code: both charges' relaxations, the points of both curves, and the searches for lower electronic states (159 atoms): 359 s on one H200.", "DD-r²SCAN relaxation of the perfect supercell, and band edges in the primitive cell, in our DFT code (160 atoms): 17 s on one H100.", "HISS in our DFT code: both charges' relaxations, the points of both curves, and the searches for lower electronic states (159 atoms): 282 s on one H200.", "HISS relaxation of the perfect supercell, and band edges in the primitive cell, in our DFT code (160 atoms): 38 s on one H200.", "r²SCAN in our DFT code: both charges' relaxations, the points of both curves, and the searches for lower electronic states (159 atoms): 1,111 s on 32 vCPUs (AMD EPYC).", "r²SCAN relaxation of the perfect supercell, and band edges in the primitive cell, in our DFT code (160 atoms): 28 s on 32 vCPUs (AMD EPYC)."]}